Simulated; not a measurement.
{"formula": "SrSc2Si3O10", "space_group": "P2_1/m", "property": "band gap", "method": {"name": "HSE06, without phonons or spin–orbit coupling, but for the values that name the coupling", "program": "dft"}, "notes": ["Coordinates of k are in the reciprocal axes of the conventional cell."], "structure": {"cell": {"a": 5.24, "b": 11.729, "c": 6.527, "beta": 106.1}, "sites": [["Sr", "2e", 0.2415, 0.25, 0.0029], ["Sc", "4f", 0.1545, 0.6018, 0.6758], ["Si", "2e", 0.4213, 0.25, 0.5288], ["Si", "4f", 0.3034, 0.5524, 0.2006], ["O", "2e", 0.1241, 0.25, 0.3687], ["O", "2e", 0.6509, 0.25, 0.407], ["O", "4f", 0.1167, 0.5389, 0.3632], ["O", "4f", 0.1322, 0.614, 0.9846], ["O", "4f", 0.4481, 0.141, 0.6884], ["O", "4f", 0.4517, 0.0655, 0.1818]], "relaxed_in": "r²SCAN", "starting_structure": "a guess, made by putting other elements into another crystal's structure, and relaxing or resizing it with learned potentials"}, "values": {"band_gap_eV": 6.79, "gap_type": "indirect", "valence_top_at": "zone-boundary point k = (0, 0, 0.5)", "conduction_bottom_at": "Γ", "least_direct_gap_eV": 6.83, "least_direct_gap_at": "zone-boundary point k = (0, 0, 0.5)", "band_gap_with_spin_orbit_eV": 6.79}, "ground_state": {"method": "r²SCAN", "program": "dft", "energy_above_hull_meV_per_atom": 0, "band_gap_eV": 5.42, "magnetic_order": "none"}, "notes_on_the_results": {"notes": ["Spin–orbit coupling doesn't change the gap in r²SCAN on this structure, and so is taken not to change HSE06's."], "on_the_method": {"known_error": "In our tests on 19 crystals other than halides to which it gave over 6 eV, HSE06 missed the measured gap, mostly an edge of absorption, by 0.65 eV on average, and was usually too narrow."}}, "run_times": {"this_property": ["HSE06 single point with band energies (32 atoms, 12 k-points, bands at 7 k-points): 29 s on 16 vCPUs (AMD EPYC).", "r²SCAN+SOC single point with band energies (32 atoms, 24 k-points, with a search for the band edges over many further k-points): 30 s on 16 vCPUs (AMD EPYC).", "Together these used 16 vCPU-minutes.", "Of these, the runs added for a study of the band edges with spin–orbit coupling (methods run: r²SCAN+SOC) used 8.0 vCPU-minutes.", "A calculation may also rest on runs that weren't added for it."]}}